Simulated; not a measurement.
{"formula": "PtAu6Zn", "space_group": "I4/mmm", "property": "relaxed structure and formation energy", "method": {"name": "r²SCAN", "program": "dft", "known_error": "On alloys and other crystals with few anions or none in our tests, it missed measured formation enthalpies by 0.05 eV per atom and volumes by 1.5% on average. Its competing phases and elements may have used any of our builds. Put on one zero, their energies agreed within 0.13 meV per atom in nine of ten, but about one magnetic run in fifty ended in another state."}, "notes": ["A learned potential took the relaxation's first steps, and DFT finished it. No distortion of lower symmetry was looked for, except any that an order of spins or orbitals brings, so the crystal may be unstable against one.", "The values with spin–orbit coupling rest on a further run, with no atom moved. All the others leave it out.", "The hull is built from a list of measured and predicted phases of these elements, in the same method. Most of those were relaxed by a learned potential and then loosely by DFT, which in a few left the potential's cell as it was.", "In our tests the cohesive energies of 22 transition metals missed by 0.4 eV per atom on average, and a compound carries its elements' errors in proportion.", "The states at the Fermi level are averaged over about 0.1 eV.", "A label such as Au1 counts that element's sites, in the structure's order.", "The formation energy is relative to fcc Pt, fcc Au and hcp Zn.", "Our list of phases has no other structure of this formula, so none was compared."], "values": {"formation_energy_eV_per_atom": -0.093, "energy_above_hull_meV_per_atom": 66, "cohesive_energy_eV_per_atom": 3.55, "band_gap_eV": 0.0, "states_at_fermi_level_per_eV_per_atom": 0.32, "unenhanced_sommerfeld_coefficient_mJ_per_K2_per_mol_of_atoms": 0.75, "density_g_per_cm3": 17.8, "volume_Å3_per_atom": 16.82, "magnetic_order": "none", "formation_energy_with_spin_orbit_eV_per_atom": -0.091, "band_gap_with_spin_orbit_eV": 0.0, "states_at_fermi_level_with_spin_orbit_per_eV_per_atom": 0.34, "dimensions_of_bonding": 3, "is_polar": false, "nearest_neighbours_Å": {"Au–Au": 2.83, "Au–Zn": 2.83, "Pt–Au": 2.83}, "neighbours": {"Pt": "8 Au at 2.83 Å and 4 Zn at 2.83 Å [cuboctahedron]", "Au1": "12 Au (4 at 2.84, 4 at 2.91 and 4 at 3.04 Å) [cuboctahedron]", "Au2": "2 Pt at 2.83 Å, 2 Zn at 2.83 Å and 8 Au (4 at 2.83, 2 at 2.91 and 2 at 3.04 Å) [cuboctahedron]", "Zn": "8 Au at 2.83 Å and 4 Pt at 2.83 Å [cuboctahedron]"}, "lowest_mixture_of_other_formulas": [{"formula": "Au", "share_of_atoms": 0.75}, {"formula": "PtZn", "space_group": "P4/mmm", "share_of_atoms": 0.25, "formation_energy_eV_per_atom": -0.632, "structure_is_from": "the Materials Project"}], "energy_above_that_mixture_meV_per_atom": 66}, "structure": {"cell": {"a": 4.006, "c": 16.774}, "sites": [["Pt", "2a", 0, 0, 0], ["Au", "4e", 0, 0, 0.2447], ["Au", "8g", 0, 0.5, 0.119], ["Zn", "2b", 0, 0, 0.5]], "relaxed_in": "r²SCAN", "before_relaxation": {"source": "a calculated one from the Alexandria database", "space_group": "I4/mmm", "cell": {"a": 4.112, "c": 16.387}, "sites": [["Pt", "2a", 0, 0, 0], ["Au", "4e", 0, 0, 0.2468], ["Au", "8g", 0, 0.5, 0.1195], ["Zn", "2b", 0, 0, 0.5]]}}, "notes_on_the_results": {"notes": ["No lower state came from starting with parallel or opposed spins."]}, "run_times": {"relaxation_and_ground_state": ["The learned potential PET-MAD, first guess at the structure, which DFT may not use (8 atoms): 9 s on 4 vCPUs (Intel Xeon).", "r²SCAN single point, 8 runs: from 8 s (8 atoms, 243 k-points, light settings) to 30 s (16 atoms, 144 k-points, spin-polarised, light settings) on 4 vCPUs (AMD EPYC), summing to 1.9 min.", "r²SCAN single point, 2 runs (16 atoms, 144 k-points, spin-polarised, light settings): 14 to 15 s each on 16 vCPUs (AMD EPYC).", "r²SCAN relaxation, 2 runs (8 atoms, 6 steps): 8 s (400 k-points) and 13 s (675 k-points) on 16 vCPUs (AMD EPYC).", "r²SCAN single point with band energies (8 atoms, 400 k-points, bands at 157 k-points): 22 s on 4 vCPUs (AMD EPYC).", "r²SCAN single point with density of states (8 atoms, 147 k-points, 1,176-point k-mesh for the density of states): 15 s on 4 vCPUs (AMD EPYC).", "r²SCAN+SOC single point with density of states (8 atoms, 147 k-points, 1,176-point k-mesh for the density of states): 19 s on 16 vCPUs (AMD EPYC).", "Together these used 29 vCPU-minutes."]}}